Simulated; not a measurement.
{"formula": "Co8MnS8", "space_group": "Fm-3m", "property": "optical response and colour of a metal", "method": {"name": "r²SCAN", "program": "dft", "known_error": "In our tests on 21 metals, its reflectance near 633 nm missed the measured one by 4 percentage points in the median, but by 19 to 28 in copper, TiN and AuAl₂, and in an earlier test by 38 in VN."}, "notes": ["The spectrum is that of independent particles, without local fields or spin–orbit coupling. The free electrons' damping isn't calculated, but taken as 0.1 eV. The transitions between bands are smeared by 0.1 eV, and their lifetimes, which would smooth peaks and dips, are left out.", "A reflectance is a flat surface's at normal incidence, and the colour is that of its mirror reflection in daylight. They and ε are means over polarisations. The film is free-standing and has that mean ε, and the sunlight is AM1.5G. The sphere is far smaller than the wavelength, and a value for a range is a mean over photon energy.", "These are the figures of the magnetic order that is given, and can change much with that order. The plasma energy and colour can be far off if the moments are false. Its magnetic order, with its orbitals, has less symmetry than the structure, and so adds to any difference between polarisations. Domains, or warmth, would average that part out.", "The lowest plasmon is taken as the first energy at which ε₁ rises through zero with an ε₂ under 2, or under 5 if that zero is sharp. The strongest peak of energy loss can lie far higher. Over 8 eV ε₁ often grazes zero, so the plasmon can be many eV wide, and another zero could have counted. Its energy hasn't been tested against measurement.", "The remaining notes are on the crystal's structure and ground state.", "r²SCAN can give a metal moments that are too large, or that the real one lacks, and can choose the wrong order.", "r²SCAN puts the magnetic metals Cr, Fe and Co too low in energy beside many of their compounds, so this crystal's energy above the hull may be too high."], "caution": "The crystal's structure or ground state is in some doubt; see the notes after the results.", "values": {"unscreened_plasma_energy_of_free_electrons_eV": 1.54, "lowest_plasmon_eV": 22.18, "interband_onset_eV": null, "reflectance_percent": {"450 nm": 55, "550 nm": 54, "633 nm": 55, "650 nm": 55}, "permittivity_at_633_nm": {"ε1": -2.2, "ε2": 19}, "interband_ε2": {"0.5 eV": 57, "0.75 eV": 41, "1 eV": 30, "1.25 eV": 27, "1.5 eV": 23, "2 eV": 19, "3 eV": 7.4, "5 eV": 3.3}, "plasmonic_quality_−ε1/ε2_at_633_nm": 0.11, "colour_CIELAB": {"L*": 79, "a*": 1, "b*": 0, "C*": 1}, "sunlight_absorbed_by_an_opaque_piece_percent": 44, "daylight_through_a_10_nm_film_percent": 27, "width_of_hyperbolic_range_eV": null, "absorption_of_a_small_sphere_in_water_um2_per_um3": {"400 to 700 nm": 23, "700 to 1350 nm": 5.6}, "mean_interband_ε2_from_800_to_2500_nm": 34}, "structure": {"cell": {"a": 10.014}, "sites": [["Co", "32f", 0.3738, 0.3738, 0.3738], ["Mn", "4a", 0, 0, 0], ["S", "8c", 0.25, 0.25, 0.25], ["S", "24e", 0.2473, 0, 0]], "relaxed_in": "r²SCAN", "starting_structure": "a guess, made by putting other elements into another crystal's structure, and relaxing or resizing it with learned potentials"}, "ground_state": {"method": "r²SCAN", "program": "dft", "energy_above_hull_meV_per_atom": 115, "magnetic_order": "ferrimagnetic"}, "notes_on_the_results": {"notes": ["The free electrons' plasma energy is 1.54 eV (1.6 at 27° from a, 1.6 at 27° from b and 1.4 along c). The mean ε₁ first rises through zero at 4.06 eV, but with an ε₂ of 2.9 that is too damped to count as a plasmon. With such a loss a zero counts only if its width is under a fifth of its energy, and this one's width is 1.55 eV. The lowest zero that is sharp, or has little loss, is the plasmon at 22.18 eV.", "Up to 8 eV, the mean ε₂ of the transitions between bands has a local peak of 6.8 at 6.0 eV. It is already over 1 at 0.3 eV, the lowest energy that is looked at, so no onset is given. A clear window, in which it stays under 1 just above the plasmon, is looked for only where the plasmon lies under 5 eV.", "At 633 nm, depending on the polarisation, the reflectance runs from 53 to 56%, a contrast of 3 points.", "Between 0.5 and 5 eV, a small sphere of it in water absorbs with its most prominent peak at 3.73 eV, where its cross-section for each volume is 73 μm² per μm³ and ε is −1.1 + 3.6i. The sphere's plasmon needs ε₁ near −3.5 and a small ε₂.", "From 1.32 eV to 1.53 eV, ε₁ is negative for one polarisation and positive for another, and that is the widest of several such stretches. But to count as hyperbolic it has to be larger in size than ε₂ in both, and no such range is 0.05 eV wide. Within that stretch it comes nearest at 1.44 eV, where ε is −1.3 + 23i along c and 1.4 + 24i along a.", "The order of its spins splits polarisations that the structure makes alike, so its contrast between polarisations and any hyperbolic range may owe something to that order, and aren't given as values.", "The remaining notes are on the crystal's structure and ground state.", "In its magnetic order, a distortion shifts atoms by up to 0.02 Å, which is averaged out in the structure that is given."]}, "run_times": {"this_property": ["r²SCAN single point with independent-particle optics (17 atoms, 432 k-points, 224 bands, k·p interpolation between the k-points, spin-polarised): 1.8 min on 16 vCPUs (AMD EPYC)."]}}